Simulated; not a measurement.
{"formula": "LiH", "space_group": "Fm-3m", "property": "relaxed structure and ground state", "method": {"name": "PBE0", "program": "dft", "in_general": "The crystal is relaxed with density functional theory in a plane-wave PAW code, using PBE0, a hybrid functional with a quarter of exact exchange, with spin. DFT starts from a learned potential's guess (PET-MAD or PET-OMat) where that lies near the starting structure, and from the starting structure too where the guess goes far. A few collinear magnetic orders are tried wherever a moment survives, and the relaxation keeps the starting symmetry unless such an order lowers it. All this is at 0 K, for perfectly ordered crystals, without zero-point energy, spin–orbit coupling, a Hubbard U or long-range dispersion forces. Here r²SCAN relaxes each crystal first and searches its magnetic orders. PBE0 then relaxes it again on a coarser k-mesh, and its energy is corrected to the usual mesh by the change that r²SCAN shows between the two. In HSE06, where we tested it, that leaves an error of about 2 meV per atom in an insulator, and up to 20 in a metal. Where both functionals give a crystal no moments and a gap of over 0.15 eV, and r²SCAN shows that the coarser mesh displaces its structure, that is corrected in the same way."}, "structure": {"cell": {"a": 3.991}, "sites": [["Li", "4a", 0, 0, 0], ["H", "4b", 0.5, 0.5, 0.5]], "relaxed_in": "PBE0", "starting_structure": "a measured one, of the deuterated compound, from the Crystallography Open Database", "before_relaxation": {"space_group": "Fm-3m", "cell": {"a": 4.074}, "sites": [["Li", "4a", 0, 0, 0], ["H", "4b", 0.5, 0.5, 0.5]]}}, "values": {"volume_Å3_per_atom": 7.95, "density_g_per_cm3": 0.83, "formation_energy_eV_per_atom": -0.46, "band_gap_eV": 4.63, "least_direct_gap_eV": 4.63, "magnetic_order": "none"}, "measured": ["Measured at an unlisted temperature: a = 4.074 Å (Wu et al., Acta Crystallographica B, 2007; COD 2102764). That crystal had deuterium in place of hydrogen. The relaxed volume is 6.0% smaller."], "notes_on_the_results": {"notes": ["Relaxed LiH: space group Fm-3m, 2 atoms in the primitive cell, 7.95 Å³ per atom, 0.83 g/cm³", "Neighbours: Li has 6 H at 2.00 Å [LiH₆ octahedron]. H has 6 Li at 2.00 Å. The shortest Li–Li distance is 2.82 Å.", "Formation energy: −0.460 eV per atom, from bcc Li (space group Im-3m) and H₂ molecules.", "Magnetism: no moments.", "r²SCAN had relaxed the crystal to 8.04 Å³ per atom.", "Band gap (PBE0): 4.63 eV, direct, at X. On this structure r²SCAN's gap is 3.62 eV, and direct."]}, "run_times": {"this_calculation": ["r²SCAN single point, 4 runs (2 atoms): from 1 s (8×8×8 k-mesh, spin-polarised) to 1 s (6×6×6 k-mesh) on 4 vCPUs (Intel Xeon), summing to 4 s.", "r²SCAN relaxation (2 atoms, 8×8×8 k-mesh, 3 steps): 1 s on 4 vCPUs (Intel Xeon).", "PBE0 relaxation (2 atoms, 6×6×6 k-mesh, 4 steps): 4 s on 16 vCPUs (Intel Xeon).", "r²SCAN single point with band energies, 2 runs (2 atoms, 8×8×8 k-mesh): 1 s (bands at 133 k-points) and 1 s (bands at 12 k-points) on 4 vCPUs (Intel Xeon).", "PBE0 single point with band energies (2 atoms, 7×7×7 k-mesh, bands at 1 k-point): 2 s on 16 vCPUs (Intel Xeon).", "Together these used 2.1 vCPU-minutes."]}}